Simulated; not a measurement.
{"series": "desorption of a radical, as the crystal changes (reaction: C₂H₅* → C₂H₅(g); face: (000-1); cover of the other sites: H; other atom's group: H; at a surface N atom, with one top atom in four uncovered)", "what_changes": "the crystal", "about": "These values are gathered from the members' own records, and the series may have further members that aren't given here. A pair of members is compared in the methods that have both. The methods disagree on it if two put it in opposite orders, each by more than any stated margin, and it's otherwise too close to tell if one is within that margin. Signs are counted likewise. A percentage is null where the mean size is within the margin. Agreement between methods doesn't show that they're right.", "quantities": [{"quantity": "the desorption energy, in eV", "methods_and_checks": ["Plane-wave PAW DFT on slabs in the DFT code, with no zero-point terms. A learned potential proposed the structures, r²SCAN+rVV10 converged them, and any other method is a single point on those. Too few measurements were found to check this sort of step. Against the measured barrier to methyl's desorption from GaAs(001), whose face and coverage needn't be ours, r²SCAN+rVV10 was 0.37 eV too low (19% of its size). On the same structures the error was 0.26 eV (13%) in HSE06-D3(BJ), 0.36 eV (18%) in rev-vdW-DF2, 0.74 eV (38%) in RPBE. RPBE has no dispersion term, so can put a state that dispersion binds, as it does a large adsorbed molecule, far too high. The methods' agreement is therefore also counted without it."], "members": [{"member": "AlN", "r²SCAN+rVV10": 3.49, "HSE06-D3(BJ)": 3.84, "rev-vdW-DF2": 3.65, "RPBE": 2.85}, {"member": "GaN", "r²SCAN+rVV10": 3.58, "HSE06-D3(BJ)": 3.9, "rev-vdW-DF2": 3.76, "RPBE": 2.92}, {"member": "InN", "r²SCAN+rVV10": 3.56, "HSE06-D3(BJ)": 3.84, "rev-vdW-DF2": 3.73, "RPBE": 2.96}], "agreement": {"margin": 0.03, "all methods but RPBE": {"on_each_member's_sign": {"agree": 3, "disagree": 0}, "on_each_pair's_order": {"agree": 1, "disagree": 0, "too_close_to_tell": 2}}, "all methods": {"on_each_member's_sign": {"agree": 3, "disagree": 0}, "on_each_pair's_order": {"agree": 1, "disagree": 1, "too_close_to_tell": 1}}, "HSE06-D3(BJ) against r²SCAN+rVV10": {"on_each_member's_sign": {"agree": 3, "disagree": 0}, "on_each_pair's_order": {"agree": 1, "disagree": 0, "too_close_to_tell": 2}, "mean_difference": 0.317, "mean_absolute_difference_as_percent_of_the_mean_size": 8.9, "mean_absolute_difference_in_changes_between_members_as_percent_of_their_mean_size": 77.8}, "rev-vdW-DF2 against r²SCAN+rVV10": {"on_each_member's_sign": {"agree": 3, "disagree": 0}, "on_each_pair's_order": {"agree": 2, "disagree": 0, "too_close_to_tell": 1}, "mean_difference": 0.17, "mean_absolute_difference_as_percent_of_the_mean_size": 4.8, "mean_absolute_difference_in_changes_between_members_as_percent_of_their_mean_size": 22.2}, "RPBE against r²SCAN+rVV10": {"on_each_member's_sign": {"agree": 3, "disagree": 0}, "on_each_pair's_order": {"agree": 2, "disagree": 0, "too_close_to_tell": 1}, "mean_difference": -0.633, "mean_absolute_difference_as_percent_of_the_mean_size": 17.9, "mean_absolute_difference_in_changes_between_members_as_percent_of_their_mean_size": 66.7}}}]}